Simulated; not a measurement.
{"formula": "Hf3GeO8", "space_group": "P-43m", "property": "point defect", "of": {"defect": "Nb on Hf's site"}, "method": {"name": "DD-RSH-CAM supercell at one k-point, with the atoms held where r²SCAN left them after a search in PBEsol, and corrected for its size", "program": "VASP 6.6.1, with our DFT code for the band gap and the permittivities, and pydefect 0.10.1 for the correction", "known_error": "Seventeen donors' levels were 0.19 eV from measured ones on average, but the six deeper than 0.1 eV were 0.4 off and the worst 1.7."}, "notes": ["Charges from +1 to −1 were calculated, in a supercell of 96 atoms whose images lie 10.1 Å apart. There, at one mean-value k-point, away from Γ, VASP relaxed eleven defect structures with PBEsol, and then, with r²SCAN, the best at each charge that the defect held. A relaxation stops, often at its first step in the second functional, once it is predicted to gain under 4 meV more in the first or 8 meV in the second, and that gain is counted. One that runs out of steps may have up to 50 meV left. The size correction (after Kumagai and Oba) uses a static permittivity of 19.7.", "Where Nb has a partly filled d or f shell, its levels are less sure, since its structures and spins come from semilocal functionals, and a hybrid too can misplace such a shell.", "Each charge's spin was chosen at a k-point that splits degenerate levels, and in PBEsol unless another came close there, so a higher one may be the true one. Only the nearest neighbours are listed, so longer bonds may be left out.", "The remaining notes are on the crystal's structure and ground state.", "The gap in r²SCAN is typically 20 to 30% too narrow, by our tests."], "caution": "Some of these results are doubtful; see the notes after them.", "values": {"host_band_gap_eV": 7.2, "stable_charges": [1, 0, -1], "transition_levels": [{"charges": "+1/0", "above_valence_band_eV": 3.59, "below_conduction_band_eV": 3.61}, {"charges": "0/-1", "above_valence_band_eV": 5.39, "below_conduction_band_eV": 1.81}]}, "structure": {"cell": {"a": 5.036}, "sites": [["Hf", "3c", 0, 0.5, 0.5], ["Ge", "1a", 0, 0, 0], ["O", "4e", 0.2043, 0.2043, 0.2043], ["O", "4e", 0.6997, 0.6997, 0.6997]], "relaxed_in": "r²SCAN", "starting_structure": "a calculated one from the Alexandria database"}, "ground_state": {"method": "r²SCAN", "program": "our DFT code", "energy_above_hull_meV_per_atom": 13, "magnetic_order": "none"}, "notes_on_the_results": {"notes": ["VASP then ran DD-RSH-CAM on three of the defect's structures and on the perfect cell, with the atoms held. Those are the states that were stable in r²SCAN or might become so, with any other spin that lay lowest in PBEsol but that neither of the two could hold, and the hybrid hasn't tested any other charge. The valence-band top is the perfect cell's highest level, moved by r²SCAN's step from its k-point to the true top, and the gap of 7.2 eV is DD-RSH-CAM's by our DFT code. These values leave out spin–orbit coupling, which hardly changes the ground state's gap. DD-RSH-CAM's share of exact exchange falls from 100% at short range to 22% at long range, which is the inverse of the crystal's electronic permittivity, and is half way between at 0.3 Å. Where a band edge is made of d levels whose shell isn't full, DD-RSH-CAM's gap can be far too wide: by 1 to 3 eV in the monoxides from MnO to NiO (Liu et al., 2020, J. Phys.: Condens. Matter 32, 015502). In our tests it is 0.7 eV too wide in TiO₂, whose shell is empty, and in LiCoO₂, whose cobalt has no moment, it is 6.5 eV where HSE06 gives 4.2.", "As the Fermi level rises through the gap, the defect's charge goes from +1 to 0, then −1. (+1/0) lies 3.59 eV above the valence-band top and 3.61 eV below the conduction-band bottom. (0/−1) lies 5.39 eV above the valence-band top and 1.81 eV below the conduction-band bottom.", "Counting from the valence-band top, the study from r²SCAN's energies, in HSE06's gap of 6.1 eV, has (+1/0) at 3.27 eV; (0/−1) at 4.91 eV. That puts (+1/0) 2.84 eV and (0/−1) 1.19 eV below HSE06's conduction-band bottom.", "At a charge of +1, it has 8 O at 2.00 to 2.34 Å, where Hf had 8 O at 2.08 to 2.34 Å. At a charge of 0, with one unpaired electron and 95% of the atoms' spin on one Nb, it has 8 O at 2.05 to 2.38 Å, where Hf had 8 O at 2.08 to 2.34 Å. At a charge of −1, with two unpaired electrons and 94% of the atoms' spin on one Nb, it has 8 O at 2.16 to 2.41 Å, where Hf had 8 O at 2.08 to 2.34 Å.", "Another form of this crystal is 1 meV per atom lower, so this one may be unstable to a distortion that this supercell can't hold."]}, "run_times": {"this_property": ["Our DFT code, r²SCAN DFPT permittivity and Born charges with their ground state (12 atoms, 5×5×5 k-mesh, further k-points of its own for the field's response): 11 s on 4 vCPUs (AMD EPYC).", "Our DFT code, RPA@r²SCAN dielectric matrix at one q-point with its ground state (12 atoms, 4 k-points, 1,147 empty bands, 150 eV screening cutoff): 10 s on 16 vCPUs (AMD EPYC).", "Our DFT code, DD-RSH-CAM single point (12 atoms, 54 k-points): 23 s on 16 vCPUs (AMD EPYC).", "Our DFT code, DD-RSH-CAM's screened stand-in single point with band energies (12 atoms, 54 k-points, bands at 1 k-point): 32 s on 16 vCPUs (AMD EPYC).", "Our DFT code, r²SCAN single point (12 atoms, 5×5×5 k-mesh): 7 s on 4 vCPUs (AMD EPYC).", "Our DFT code, HSE06 single point with band energies (12 atoms, 54 k-points, bands at 1 k-point): 20 s on 16 vCPUs (AMD EPYC).", "Our DFT code, r²SCAN single point with band energies (12 atoms, 128 k-points, bands at 4 k-points): 7 s on 4 vCPUs (AMD EPYC).", "Our DFT code, r²SCAN DFPT Γ-point phonons, permittivity and Born charges with their ground state (12 atoms, 5×5×5 k-mesh, further k-points of its own for the field's response): 22 s on 16 vCPUs (AMD EPYC).", "pydefect, finite-size charge corrections, 13 runs: 2 to 4 s each on 4 vCPUs, summing to 40 s.", "Its runs, timed or not, include those on the perfect crystal, and the semilocal search for the defect's structures."]}}